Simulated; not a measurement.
{"title": "Infrared bands before and after a step. Dissociative adsorption, on bare bixbyite In₂O₃(111): MoO₂Cl₂ dissociates at its bond to Cl", "sort": "dissociative adsorption", "process": "Steps of this sort occur in chemical vapour and atomic layer deposition. These molecules and this surface are one of many combinations that were calculated for comparison, and need not be a working process.", "equation": "MoO₂Cl₂ → MoO₂Cl* + Cl*", "notation": "A star marks what is bound to the surface.", "surface": "bare bixbyite In₂O₃(111)", "molecules": ["MoO₂Cl₂, dichlorodioxomolybdenum"], "series": [{"series": "on several surfaces: MoO₂Cl₂ dissociates at its bond to Cl", "what_changes": "the surface", "here": "bare bixbyite In₂O₃(111)"}], "method": {"structures": "The slab was cut from the bulk crystal, with 3 trilayers, of which the lowest is held. Its back is bare and relaxed. The cell has r²SCAN+rVV10's own lattice constants. A learned potential (or in a few steps a rule) proposed the step's product, and r²SCAN+rVV10 in our DFT code relaxed it and the surface before the step. Lower forms may exist. The periodic cell is 14.32 by 14.32 Å at 120°, with about 10 Å of vacuum along z. For this record each method relaxed all but the 40 held atoms again, in that same cell, by our quasi-Newton optimiser on VASP's forces, to 0.015 eV/Å unless a doubt says otherwise.", "dft": "Plane-wave PAW DFT in VASP 6.6.1, with a cutoff of 520 eV, the Γ point alone, Gaussian smearing of 0.01 eV, a dipole correction, and no spin unless a note says so. A value is r²SCAN+rVV10's unless it names another method.", "vibrations": "Each method's force constants are from central differences of its forces, at ±0.03 Å, or ±0.015 Å for an H on C, N, O, F or another H. Only the atoms whose positions are listed move: the added and the reacting groups, some other groups whose bond to H the step stretches, shortens or turns, and some of the atoms that hold them. The others are held in place, and atoms that a translation of the slab relates share their constants.", "bands": "A band gathers nearby modes with one assignment, and gives their summed intensity and their mean wavenumber, weighted by the intensities of r²SCAN+rVV10's modes. Another method's modes, and those with every moving H replaced by D, are matched by overlap, and left out where that is poor. Modes under 300 cm⁻¹ aren't given, nor the slab's own, nor most that are dark because like groups move out of phase. A band's coupling is the kinetic energy that the held neighbours would have as free masses, as a share of its own. It's stated from 4%, where the band is less sure, and the band is left out from 8%, or from 30% for a ligand's own motion. Some that are given still lie among the slab's own phonons, and would mix with them.", "assignments": "Our code makes the assignments, by each bond's share of the potential energy and the bends' kinetic energies. Shares are rough for bends, and for bonds in a ring or a bridge, so a name with a share under half is unsure too. “On” lists a group's bonded neighbours, and a dash says nothing of a bond's order. Symmetric and antisymmetric compare a bridge's bonds to like atoms, and otherwise the like bonds of the atom that is named first. A skeletal bend changes the directions of the named atom's bonds to heavy atoms. Its share is scaled down above 1100 cm⁻¹, where such motion is mostly recoil. A force constant is the Cartesian one between the bond's two atoms, along the bond, and not a valence one.", "intensities": "An intensity is the usual double-harmonic one, per mole of cells, for only the named directions of the field. The normal one is from the slope of the whole cell's dipole, so it includes the slab's screening, and is that for a field in the vacuum. The in-plane one sums both directions, from PBEsol's Born charges by perturbation theory, with no dipole correction. These are rough on so few k-points, and what their sum misses zero by is taken off the slab's own heavy atoms. "}, "known_errors": ["Against 27 measured bands of groups on oxides and nitrides, mostly as powders or films, r²SCAN+rVV10's wavenumbers (with anharmonicity for stretches of H, and otherwise harmonic) are a median 1.5% off, or 27 cm⁻¹, with 11 too high. 25 are within 6%, and the worst is 9% off. Of 24 differences of 20 cm⁻¹ or more between like bands, 19 have the right sign, and their median error is 60%. 2 more measured bands couldn't be matched with a calculated one. 1 hadn't finished, and couldn't turn the verdict. That missed our marks, which were a median of 2.5%, nine in ten within 6%, four signs in five, and differences to 50%.", "Intensities weren't checked on surfaces. In 21 measured bands of 8 small gases, r²SCAN+rVV10's are a median 18% off, and lie between 0.7 and 1.6 times the measured ones, which are themselves unsure by 10 to 20%.", "On 10 structures, letting one more shell of atoms move moved the bands above 1200 cm⁻¹ by a median of under 0.1% (at most 0.9%), and moved or split the lower ones by a median 0.7% (at most 7.4%). The former's intensities of over 10 km/mol changed by a median of under 1% (at most 87%).", "On 10 structures, a cutoff of 800 eV with finer grids (or on a metal a finer k-mesh and semicore shells) moved the bands above 1200 cm⁻¹ by a median 0.4% (at most 0.9%), and moved or split the lower ones by a median 0.2% (at most 2.1%). The former's intensities of over 10 km/mol changed by a median 3% (at most 25%).", "Wavenumbers are unscaled, and are for this one structure at rest, with its periodic images moving in phase. Overtones, Fermi resonances, line widths, temperature, other conformers and sites, and coupling to groups that are held are all left out."], "doubts": ["Some of these results are doubtful; see the notes after them."], "after_the_step": {"moving_atoms": "In₆MoO₃Cl₂", "modes_given": "7 of 36", "bands": [{"assignment": "symmetric Mo–O stretch of O on In and Mo", "at": "O89 O122 O123", "modes": 1, "harmonic_per_cm": {"r²SCAN+rVV10": 944, "rev-vdW-DF2": 914, "PBEsol": 929}, "normal_intensity_km_per_mol": {"r²SCAN+rVV10": 100, "rev-vdW-DF2": 93, "PBEsol": 92}, "in_plane_intensity_km_per_mol": {"PBEsol": 3.8}, "bond_Å": {"r²SCAN+rVV10": 1.738, "rev-vdW-DF2": 1.748, "PBEsol": 1.74}, "force_constant_eV_per_Å2": 38.9}, {"assignment": "antisymmetric Mo–O stretch of O on In and Mo", "at": "O89 O122 O123", "modes": 2, "harmonic_per_cm": {"r²SCAN+rVV10": 879, "rev-vdW-DF2": 853, "PBEsol": 867}, "range_per_cm": [872, 885], "normal_intensity_km_per_mol": {"r²SCAN+rVV10": 1.2, "rev-vdW-DF2": 1.1, "PBEsol": 0.6}, "in_plane_intensity_km_per_mol": {"PBEsol": 990}, "bond_Å": {"r²SCAN+rVV10": 1.739, "rev-vdW-DF2": 1.749, "PBEsol": 1.74}, "force_constant_eV_per_Å2": 38.7}, {"assignment": "Mo–Cl stretch of Cl on Mo", "at": "Cl124", "modes": 1, "harmonic_per_cm": {"r²SCAN+rVV10": 454, "rev-vdW-DF2": 442, "PBEsol": 450}, "normal_intensity_km_per_mol": {"r²SCAN+rVV10": 79, "rev-vdW-DF2": 64, "PBEsol": 65}, "in_plane_intensity_km_per_mol": {"PBEsol": 0.2}, "bond_Å": {"r²SCAN+rVV10": 2.248, "rev-vdW-DF2": 2.257, "PBEsol": 2.242}, "force_constant_eV_per_Å2": 17.2}, {"assignment": "In–O stretch of O on In and Mo", "at": "O89 O122 O123", "share_percent": 74, "coupling_percent": 5, "modes": 2, "harmonic_per_cm": {"r²SCAN+rVV10": 353, "rev-vdW-DF2": 334, "PBEsol": 339}, "range_per_cm": [344, 366], "by_field_per_cm": {"normal": 365, "in_plane": 345}, "normal_intensity_km_per_mol": {"r²SCAN+rVV10": 17, "rev-vdW-DF2": 14, "PBEsol": 15}, "in_plane_intensity_km_per_mol": {"PBEsol": 27}, "bond_Å": {"r²SCAN+rVV10": 2.277, "rev-vdW-DF2": 2.313, "PBEsol": 2.284}, "force_constant_eV_per_Å2": 1.5}, {"assignment": "skeletal bend at Mo on Cl and three O", "at": "Mo121", "share_percent": 60, "mixed_with": "skeletal bend at In on six O (34%)", "modes": 1, "harmonic_per_cm": {"r²SCAN+rVV10": 329, "rev-vdW-DF2": 322, "PBEsol": 322}, "normal_intensity_km_per_mol": {"r²SCAN+rVV10": 0.0, "rev-vdW-DF2": 0.2, "PBEsol": 0.1}, "in_plane_intensity_km_per_mol": {"PBEsol": 7.4}}], "agreement": "rev-vdW-DF2's wavenumbers lie a mean 3.3% below r²SCAN+rVV10's, and it agrees on the order of 4 of 4 pairs of bands 20 to 200 cm⁻¹ apart. PBEsol's wavenumbers lie a mean 2.0% below r²SCAN+rVV10's, and it agrees on the order of 4 of 4 pairs of bands 20 to 200 cm⁻¹ apart.", "positions_Å": "O89 2.74 6.08 13.78; In93 3.29 -0.30 11.55; In94 -0.37 6.08 11.46; In97 2.09 9.11 11.45; In102 3.66 6.22 11.71; In105 1.69 2.85 11.81; In107 5.32 3.34 11.86; Mo121 1.42 7.08 14.31; O122 1.53 8.69 13.67; O123 -0.04 6.37 13.69; Cl124 1.33 7.15 16.55; Cl125 3.72 1.87 13.29"}, "notes": ["No bands were calculated before the step, where the reacting site has only bare atoms."], "notes_on_the_results": {"doubts": ["In the step, several of the slab's own bonds changed too. The equation doesn't show that.", "r²SCAN+rVV10's force constants after the step are noisy, as two that should be equal differ by 0.6 eV/Å²."]}, "run_times": ["r²SCAN+rVV10 relaxation in VASP, after a rough warm-up in PBEsol (125 atoms): 2,991 s on 32 vCPUs (AMD EPYC).", "r²SCAN+rVV10 force constants and dipole derivatives by finite differences in VASP, after a rough warm-up in PBEsol, 6 runs (125 atoms): 5,407 to 16,033 s each on 32 vCPUs (AMD EPYC, Intel Xeon).", "rev-vdW-DF2 relaxation in VASP, after a rough warm-up in PBEsol (125 atoms): 2,183 s on 32 vCPUs (AMD EPYC).", "rev-vdW-DF2 force constants and dipole derivatives by finite differences in VASP, after a rough warm-up in PBEsol, 3 runs (125 atoms): 5,613 to 7,658 s each on 32 vCPUs (AMD EPYC).", "PBEsol relaxation in VASP, after a rough warm-up in PBEsol (125 atoms): 1,244 s on 32 vCPUs (AMD EPYC).", "PBEsol force constants and dipole derivatives by finite differences in VASP, after a rough warm-up in PBEsol, 2 runs (125 atoms): 4,999 to 9,066 s each on 32 vCPUs (AMD EPYC).", "PBEsol Born charges by perturbation theory in VASP, after a rough warm-up in PBEsol (125 atoms): 7,911 s on 32 vCPUs (AMD EPYC)."]}